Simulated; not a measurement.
{"formula": "VAgAl", "space_group": "P4/nmm", "property": "optical response and colour of a metal", "method": {"name": "r²SCAN", "program": "dft", "known_error": "In our tests on 21 metals, its reflectance near 633 nm missed the measured one by 4 percentage points in the median, but by 19 to 28 in copper, TiN and AuAl₂, and in an earlier test by 38 in VN."}, "notes": ["The spectrum is that of independent particles, without local fields or spin–orbit coupling. The free electrons' damping isn't calculated, but taken as 0.1 eV. The transitions between bands are smeared by 0.1 eV, and their lifetimes, which would smooth peaks and dips, are left out.", "A reflectance is a flat surface's at normal incidence, and the colour is that of its mirror reflection in daylight. They and ε are means over polarisations. The film is free-standing and has that mean ε, and the sunlight is AM1.5G. The sphere is far smaller than the wavelength, and a value for a range is a mean over photon energy.", "r²SCAN puts the filled d bands of Ag too high, so any transitions from them begin too low, in a true metal by some tenths of an eV.", "The lowest plasmon is taken as the first energy at which ε₁ rises through zero with an ε₂ under 2, or under 5 if that zero is sharp. The strongest peak of energy loss can lie far higher. Over 8 eV ε₁ often grazes zero, so the plasmon can be many eV wide, and another zero could have counted. Its energy hasn't been tested against measurement."], "values": {"unscreened_plasma_energy_of_free_electrons_eV": 4.6, "least_unscreened_plasma_energy_over_polarisations_eV": 1.64, "polarisation_of_plasmon_and_onset": "across c", "lowest_plasmon_eV": 16.31, "interband_onset_eV": null, "reflectance_percent": {"450 nm": 52, "550 nm": 51, "633 nm": 53, "650 nm": 52}, "permittivity_at_633_nm": {"ε1": 7.4, "ε2": 22}, "interband_ε2": {"0.5 eV": 19, "0.75 eV": 17, "1 eV": 26, "1.25 eV": 31, "1.5 eV": 23, "2 eV": 23, "3 eV": 17, "5 eV": 11}, "colour_CIELAB": {"L*": 77, "a*": 2, "b*": 0, "C*": 2}, "sunlight_absorbed_by_an_opaque_piece_percent": 43, "daylight_through_a_10_nm_film_percent": 21, "width_of_hyperbolic_range_eV": 0.47, "absorption_of_a_small_sphere_in_water_um2_per_um3": {"400 to 700 nm": 12, "700 to 1350 nm": 5.1}, "mean_interband_ε2_from_800_to_2500_nm": 24}, "structure": {"origin_choice": 2, "cell": {"a": 3.121, "c": 9.331}, "sites": [["V", "2c", 0.25, 0.25, 0.0599], ["Ag", "2c", 0.25, 0.25, 0.3969], ["Al", "2c", 0.25, 0.25, 0.7721]], "relaxed_in": "r²SCAN", "starting_structure": "a calculated one from the Alexandria database"}, "ground_state": {"method": "r²SCAN", "program": "dft", "energy_above_hull_meV_per_atom": 66, "magnetic_order": "none"}, "notes_on_the_results": {"notes": ["The free electrons' plasma energy is 4.60 eV (5.5 across c and 1.6 along c). The plasmon is given for light polarised across c, where the crystal conducts best. That polarisation's ε₁ first rises through zero at 1.82 eV, but with an ε₂ of 19 that is too damped to count as a plasmon. The lowest zero that is sharp, or has little loss, is the plasmon at 16.31 eV.", "Up to 8 eV, the mean ε₂ of the transitions between bands has a local peak of 31 at 1.2 eV. For light polarised across c, the ε₂ of the transitions between bands is already over 1 at 0.3 eV, the lowest energy that is looked at, so no onset is given. A clear window, in which it stays under 1 just above the plasmon, is looked for only where the plasmon lies under 5 eV.", "At 633 nm, depending on the polarisation, it reflects 52% across c and 55% along c, a contrast of 3 points.", "The absorption of a small sphere of it in water has no strong, clear peak between 0.5 and 5 eV, but rises to 47 μm² per μm³ by 5 eV. The sphere's plasmon needs ε₁ near −3.5 and a small ε₂.", "From 0.3 eV, the lowest energy that is looked at, to 0.77 eV the crystal is hyperbolic: ε₁ is negative for one polarisation and positive for another, and in both larger in size than ε₂. The loss matters least at 0.40 eV, where ε is −152 + 72i across c and 29 + 12i along c. Its upper end is set by the negative ε₁, and just beyond it ε is −23 + 24i across c."]}, "run_times": {"this_property": ["r²SCAN single point with independent-particle optics (6 atoms, 726 k-points, 363-point k-mesh for the optics, 75 bands, k·p interpolation between the k-points): 47 s on 4 vCPUs (AMD EPYC)."]}}